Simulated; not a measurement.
{"formula": "Y4Pt5Cu", "space_group": "C2/m", "property": "relaxed structure and formation energy", "method": {"name": "r²SCAN", "program": "our DFT code", "known_error": "On alloys and other crystals with few anions or none in our tests, it missed measured formation enthalpies by 0.05 eV per atom and volumes by 1.5% on average. Its competing phases and elements may have used any of our builds. Put on one zero, their energies agreed within 0.13 meV per atom in nine of ten, but about one magnetic run in fifty ended in another state."}, "notes": ["A learned potential took the relaxation's first steps, and DFT finished it. No distortion of lower symmetry was looked for, except any that an order of spins or orbitals brings, so the crystal may be unstable against one.", "The values with spin–orbit coupling rest on a further run, with no atom moved. All the others leave it out. In our tests on six compounds, our DFT code and VASP differed by 0.01 eV per atom on average in the coupling's effect on the formation energy.", "The hull is built from a list of measured and predicted phases of these elements, in the same method. Most of those were relaxed by a learned potential and then loosely by DFT, which in a few left the potential's cell as it was.", "In our tests the cohesive energies of 22 transition metals missed by 0.4 eV per atom on average, and a compound carries its elements' errors in proportion.", "The states at the Fermi level are averaged over about 0.1 eV.", "A label such as Y1 counts that element's sites, in the structure's order.", "The formation energy is relative to hcp Y (ferromagnetic in r²SCAN, unlike the real metal; the moments lower that metal by about 40 meV per Y atom), fcc Pt and fcc Cu.", "Our list of phases has no other structure of this formula, so none was compared."], "values": {"formation_energy_eV_per_atom": -1.174, "energy_above_hull_meV_per_atom": 4, "cohesive_energy_eV_per_atom": 6.05, "band_gap_eV": 0.0, "states_at_fermi_level_per_eV_per_atom": 0.4, "unenhanced_sommerfeld_coefficient_mJ_per_K2_per_mol_of_atoms": 0.95, "density_g_per_cm3": 11.48, "volume_Å3_per_atom": 20.18, "magnetic_order": "none", "formation_energy_with_spin_orbit_eV_per_atom": -1.139, "band_gap_with_spin_orbit_eV": 0.0, "states_at_fermi_level_with_spin_orbit_per_eV_per_atom": 0.43, "dimensions_of_bonding": 3, "is_polar": false, "nearest_neighbours_Å": {"Pt–Cu": 2.63, "Pt–Pt": 2.82, "Y–Pt": 2.86}, "neighbours": {"Y1": "7 Pt at 2.88 to 3.27 Å, 1 Cu at 3.12 Å and 6 Y (2 at 3.62, 2 at 3.72 and 2 at 3.75 Å)", "Y2": "8 Pt at 2.86 to 3.16 Å, 2 Cu at 3.27 Å and 4 Y (2 at 3.62 and 2 at 3.72 Å)", "Pt1": "2 Cu at 2.78 Å, 4 Pt at 2.89 Å and 6 Y (4 at 3.06 and 2 at 3.27 Å)", "Pt2": "2 Pt at 2.82 Å and 7 Y at 2.88 to 3.16 Å", "Pt3": "2 Cu at 2.63 Å, 5 Y at 2.86 to 2.92 Å and 3 Pt (2 at 2.89 and 1 at 3.00 Å)", "Cu": "6 Pt (4 at 2.63 and 2 at 2.78 Å) and 6 Y (2 at 3.12 and 4 at 3.27 Å)"}, "lowest_mixture_of_other_formulas": [{"formula": "Y3Pt4", "space_group": "R-3", "share_of_atoms": 0.7, "formation_energy_eV_per_atom": -1.296, "structure_is_by_analogy": true}, {"formula": "YPt", "space_group": "Pnma", "share_of_atoms": 0.2, "formation_energy_eV_per_atom": -1.351, "structure_is_from": "the Materials Project"}, {"formula": "Cu", "share_of_atoms": 0.1}], "energy_above_that_mixture_meV_per_atom": 4}, "structure": {"cell": {"a": 17.096, "b": 4.328, "c": 5.55, "beta": 100.72}, "sites": [["Y", "4i", 0.171, 0, 0.8165], ["Y", "4i", 0.3904, 0, 0.7302], ["Pt", "2a", 0, 0, 0], ["Pt", "4i", 0.2306, 0, 0.3371], ["Pt", "4i", 0.4417, 0, 0.2617], ["Cu", "2c", 0, 0, 0.5]], "relaxed_in": "r²SCAN", "before_relaxation": {"source": "a guess, made by putting other elements into another crystal's structure, and relaxing or resizing it with learned potentials", "space_group": "C2/m", "cell": {"a": 16.95, "b": 4.372, "c": 5.543, "beta": 100.72}, "sites": [["Y", "4i", 0.1697, 0, 0.8133], ["Y", "4i", 0.3887, 0, 0.73], ["Pt", "2a", 0, 0, 0], ["Pt", "4i", 0.2313, 0, 0.3345], ["Pt", "4i", 0.4431, 0, 0.2641], ["Cu", "2c", 0, 0, 0.5]]}}, "notes_on_the_results": {"notes": ["The relaxed crystal is itself among the listed phases, one built by analogy with a form of Y₄PdPt₅.", "No lower state came from starting with parallel spins."]}, "run_times": {"relaxation_and_ground_state": ["The learned potential PET-MAD, first guess at the structure, which DFT may not use (10 atoms): 15 s on 4 vCPUs (Intel Xeon).", "Our DFT code, r²SCAN single point, 2 runs (10 atoms): 11 s (48 k-points, spin-polarised) and 17 s (196 k-points, light settings) on 4 vCPUs (AMD EPYC).", "Our DFT code, r²SCAN single point, 3 runs (10 atoms): from 10 s (196 k-points, spin-polarised, light settings) to 15 s (480 k-points) on 16 vCPUs (AMD EPYC), summing to 36 s.", "Our DFT code, r²SCAN relaxation (10 atoms, 216 k-points, 5 steps): 18 s on 16 vCPUs (AMD EPYC).", "Our DFT code, r²SCAN single point with band energies (10 atoms, 240 k-points, bands at 311 k-points): 17 s on 16 vCPUs (AMD EPYC).", "Our DFT code, r²SCAN single point with density of states (10 atoms, 120 k-points, 960-point k-mesh for the density of states): 17 s on 16 vCPUs (AMD EPYC).", "Our DFT code, r²SCAN+SOC single point with density of states (10 atoms, 120 k-points, 960-point k-mesh for the density of states): 52 s on 16 vCPUs (AMD EPYC).", "Together these used 40 vCPU-minutes."]}}